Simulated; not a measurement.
{"formula": "Nd2Pt2O7", "space_group": "Fd-3m", "property": "Seebeck coefficient against doping and temperature", "of": {"carriers": "holes"}, "method": {"name": "Boltzmann equation at a constant relaxation time, on HSE06's bands without spin–orbit coupling, as our own script fitted them to its levels and r²SCAN's", "program": "Our DFT code and BoltzTraP2 26.3.1", "known_error": "In our only tests with gaps over 1 eV in r²SCAN, on three oxides and TiCoSb, whose gaps reach 2.2 eV, it fell short of all 14 measured coefficients, typically by a third. Those tests were with spin–orbit coupling."}, "notes": ["BoltzTraP2 interpolated the bands from 42 k-points that symmetry leaves distinct, and misses further points near the edges by about 3 meV.", "Each mass is that of one parabolic band with as many holes and the same conductivity or Seebeck coefficient.", "While one sign of carrier conducts, the coefficient depends on how the relaxation time changes with energy, and not on its length. The second set of values has scattering in proportion to the density of states, which in doped crystals missed measurements by more, nearly always falling short, and sometimes had the wrong sign.", "Doping only moves the Fermi level in the static crystal's bands, which is crude at 10²¹ per cm³. Phonon drag and polarons are left out, and whether the crystal can be so doped or so heated isn't calculated.", "The remaining notes are on the crystal's structure and ground state.", "Nd is calculated as trivalent, with its 4f electrons held in the core, so their moment and levels are left out. Its PAW file is pslibrary's, regenerated with an added f projector that was set by agreement with VASP.", "In our tests on compounds of Rh, Ir, Pd, Pt or Au with oxygen or a halogen, the gap in r²SCAN was typically 30 to 50% narrower than HSE06's, which may itself be too wide.", "The ground state's values with spin–orbit coupling are our DFT code's without it, plus the changes that VASP finds in r²SCAN, since our DFT code can't add it with our PAW files that hold 4f electrons in the core."], "caution": "Some of these results are doubtful; see the notes after them.", "values": {"net_doping_per_cm3": [1e+18, 1e+19, 1e+20, 1e+21], "seebeck_coefficient_microvolt_per_K": {"300 K": [705, 507, 310, 126], "600 K": [771, 572, 374, 178], "900 K": [804, 606, 408, 210]}, "seebeck_coefficient_with_scattering_by_density_of_states_microvolt_per_K": {"300 K": [648, 450, 255, 81], "600 K": [728, 530, 332, 140], "900 K": [775, 576, 378, 184]}, "conductivity_over_relaxation_time_1e18_per_ohm_m_s": {"300 K": [0.016, 0.16, 1.6, 15], "600 K": [0.012, 0.12, 1.2, 11], "900 K": [0.009, 0.09, 0.89, 8.1]}, "fermi_level_below_the_valence_band_top_eV": {"300 K": [-0.15, -0.09, -0.03, 0.05], "600 K": [-0.36, -0.24, -0.12, 0.01], "900 K": [-0.59, -0.41, -0.23, -0.04]}, "conductivity_mass_in_electron_masses": {"300 K": [1.7, 1.7, 1.7, 1.9], "600 K": [2.3, 2.3, 2.4, 2.6], "900 K": [3.1, 3.1, 3.2, 3.5]}, "seebeck_mass_in_electron_masses": {"300 K": [5.1, 5.1, 5.1, 4.8], "600 K": [4.3, 4.3, 4.3, 3.9], "900 K": [3.7, 3.7, 3.7, 3.5]}, "highest_power_factor_over_relaxation_time_1e10_W_per_m_K2_s": {"300 K": 25, "600 K": 34, "900 K": 36}, "doping_at_that_power_factor_per_cm3": {"300 K": 6e+20, "600 K": 9e+20, "900 K": 1e+21}, "seebeck_coefficient_at_that_power_factor_microvolt_per_K": {"300 K": 164, "600 K": 188, "900 K": 210}, "gap_of_these_bands_eV": 2.67}, "structure": {"origin_choice": 2, "cell": {"a": 10.428}, "sites": [["Nd", "16c", 0, 0, 0], ["Pt", "16d", 0.5, 0.5, 0.5], ["O", "8a", 0.125, 0.125, 0.125], ["O", "48f", 0.4161, 0.125, 0.125]], "relaxed_in": "r²SCAN", "starting_structure": "a measured one from the Crystallography Open Database"}, "ground_state": {"method": "r²SCAN", "program": "our DFT code", "energy_above_hull_meV_per_atom": 0, "magnetic_order_without_4f_moments": "none"}, "notes_on_the_results": {"notes": ["The bands are r²SCAN's, corrected by a fit to HSE06's own levels at 34 k-points. Near the edges the fit misses a point that is left out of it by about 2 meV, on average.", "The bands have a gap of 2.67 eV, against a gap of 1.38 eV in r²SCAN. The 4f electrons of Nd are held in the core. That leaves out their moments, which would scatter the carriers, and their levels, which may lie in the gap and trap them.", "Within 0.3 eV of their top, the valence bands have maxima at X (3 valleys, shared by 2 bands). Valleys with a barrier of under 15 meV between them count as one.", "These bands leave out spin–orbit coupling, which our DFT code can't give with the PAW files that we made to hold 4f in the core. It would change the coefficient wherever it splits or moves a band's edge, and may well split the holes', which several bands share. In VASP's r²SCAN, the bands have a gap of 1.30 eV with it, and a gap of 1.38 eV without.", "The highest power factor is sought among the dopings of 10¹⁷ to 10²¹ per cm³ that give the coefficient the carriers' own sign, and leave the Fermi level within 0.5 eV of the gap. At 900 K it is still rising at one of those limits."]}, "run_times": {"this_property": ["Our DFT code, r²SCAN single point with band energies, 3 runs (22 atoms, 3×3×3 k-mesh): from 9 s (bands at 3 k-points) to 16 s (bands at 10 k-points) on 4 vCPUs (Intel Xeon), summing to 39 s.", "Our DFT code, r²SCAN single point with band energies (22 atoms, 3×3×3 k-mesh, bands at 61 k-points): 15 s on 16 vCPUs (Intel Xeon).", "Gaussian-process model of a hybrid's correction to the bands, 3 runs: 1 s each on 4 vCPUs (Intel Xeon), summing to 3 s.", "Our DFT code, HSE06 single point with band energies, 2 runs (22 atoms, 16 k-points, light settings): 2.0 min (bands at 13 k-points) and 4.7 min (bands at 18 k-points) on 16 vCPUs.", "BoltzTraP2, band interpolation and Boltzmann transport (22 atoms, 17 bands, 42 irreducible k-points): 5 s on 4 vCPUs (Intel Xeon).", "BoltzTraP2, band interpolation and search for valleys (22 atoms, 17 bands, 42 irreducible k-points): 2 s on 4 vCPUs (Intel Xeon).", "Together these used 1.9 vCPU-hours."]}}